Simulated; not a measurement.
{"property": "cleavage", "host": "TiAl", "host_structure": "L1₀", "plane": "(1 1 1)", "series": ["The cleavage of L1₀ TiAl", "The cleavage of L1₀ crystals on (1 1 1)"], "definition": "The work of separation is the energy to part the crystal at a cut, per unit area, and so is the sum of the two new faces' energies. The rigid one moves the two sides apart with no atom relaxed, and the traction is its slope with the opening. The cut is the one with the lowest relaxed work that was found in the plane's own cell, and the lowest work also counts any wider cell that was searched. Griffith's toughness is the stress intensity at which a sharp mode-I crack on this plane releases the lowest work, by anisotropic elasticity in plane strain. It is given as a range over the directions of the crack's front. It leaves out lattice trapping and plastic flow, so a ductile metal's real toughness is far higher. The z axis is the plane's normal, so a slab's upper face is (1 1 1).", "method": "r²SCAN in VASP 6.6.1 (a patched build), on 14 atoms that are 16.2 Å thick, in a cell of 2.81 × 4.94 Å, with about 12.5 Å of vacuum once they're apart. The learned potential PET-MAD ranked 2 cuts of the plane's own cell, and searched the lowest for other forms, in 34 relaxations from shakes and bursts of heat. It searched 3 doubled cells and the 2×2 one likewise, for reconstructions and stepped cuts, in 562 more. r²SCAN then relaxed the starts that are listed, and every value and structure here is DFT's. No atom was added or removed, and a reconstruction of a longer period would be missed. Proposed forms in which a layer peels off were left out, since in a metastable crystal they begin another phase. So were clean faces on which the search's heat or hard shakes had put an atom on another element's site, or sunk one metal below another, which takes diffusion. The slab's middle, with 2 of its atoms, was held as in the crystal. The rest was relaxed on 50 k-points, and the energy is on 150 k-points, with Methfessel–Paxton smearing of 0.2 eV and, where its faces differ, a dipole correction. A relaxation had that only if the slab has a gap and its two vacuum levels differ by over 1 eV. The closed cell has the same points in the plane, and its cut was opened by lengthening its third vector, with fewer points along that as it opens, which can move the curve's tail by up to 3% of the work. All values are from plane waves to 600 eV and the PAW datasets Ti_sv_GW and Al. Stresses were corrected for the basis's Pulay stress. Moments, parallel on each face, were tried on any d elements among the atoms that lose bonds. A magnetic state is given if it's over 4 meV lower, so where moments are just setting in, a traction can be too high by a few per cent of the peak. PBEsol, RPBE and r²SCAN+rVV10 repeated the key energies, and the traction at r²SCAN's peak, as single points on its structures, strained to their own lattices, but for r²SCAN+rVV10, which is on r²SCAN's. The other functionals had the starting moments of r²SCAN's magnetic states, and tried no others. Bader's charges are from critic2. Neighbours are listed out to 3.43 Å, or to 1.22 times the nearest one's distance if that is more, and gaps are those on the k-mesh. There is no spin–orbit coupling, zero-point motion or temperature.", "known_errors": "The main method missed its check against published measurements, most of them taken from abstracts or at second hand: Griffith's toughness was off by 64% (1.3 MPa√m) at the median of 12 measured planes of metallic crystals, and too low in 9, as plastic flow adds to the real one, and the order was right in 60% of the pairs whose measurements differ by over 30%. The plane of lowest toughness was one that is seen to cleave most readily in 36 of 47 crystals. In a sample of planes, a finer k-mesh or a thicker slab moved the work by under 1%, but by 3% where a face reconstructs deeply. Single points in a second code, our DFT code, on the same structures gave most works within 2%, and all within about 4%. With dispersion a slab still attracts its images: twice the vacuum raised such functionals' works by up to 0.013 J/m², which is 3% of a layered crystal's. A harder search of the wider cells was then added wherever a wider form competes, except in metallic elements, but such a plane may have a still lower one. The traction is that of the cut of the lowest rigid work, and on the learned potential another cut's peak is over 10% lower in 4% of planes.", "doubts": ["Some of these results are doubtful; see the notes after them."], "rigid_work_of_separation_J_per_m2": {"r2SCAN": 3.52, "PBEsol": 3.86, "RPBE": 3.19, "r2SCAN+rVV10": 3.89}, "relaxed_work_of_separation_J_per_m2": {"r2SCAN": 3.4, "PBEsol": 3.8, "RPBE": 3.1, "r2SCAN+rVV10": 3.77}, "agreement_on_the_lowest_work": "The methods span 0.7 J/m², or 20% of their mean size.", "peak_traction_GPa": {"r2SCAN": 23.7, "PBEsol": 24.2, "RPBE": 21.3, "r2SCAN+rVV10": 24.5}, "agreement_on_the_traction": "The methods span 3.2 GPa, or 14% of their mean size.", "opening_at_the_peak_r2SCAN_ang": 0.65, "Griffith_toughness_r2SCAN_MPa_sqrt_m": [0.84, 0.85], "stiffness_along_the_normal_r2SCAN_GPa": 264, "cut": {"bonds_broken_in_the_cell": "1 Ti–Ti of 2.81 Å, 1 Al–Al of 2.81 Å, 4 Ti–Al of 2.84 Å", "outermost_atoms": "1 Ti + 1 Al on both faces", "gap_between_its_atomic_planes_ang": 2.31, "bonds_broken_per_nm2": 43.2, "rigid_work_per_broken_bond_r2SCAN_eV": 0.51}, "perfect_crystal_r2SCAN": {"space_group": "P4/mmm (123)", "conventional_cell_to_which_the_indices_refer": {"a_ang": 3.975, "c_ang": 4.062}, "atoms": [{"element": "Ti", "neighbours_ang": "4 Ti at 2.811, 8 Al at 2.842", "bader_charge_e": 0.74}, {"element": "Al", "neighbours_ang": "4 Al at 2.811, 8 Ti at 2.842", "bader_charge_e": -0.74}]}, "rigid_opening_r2SCAN": {"columns": ["opening_ang", "energy_J_per_m2", "traction_GPa", "largest_moment_muB"], "rows": ["0 | 0.0 | 0.0 | –", "0.15 | 0.097 | 11.9 | –", "0.3 | 0.335 | 19.1 | –", "0.45 | 0.64 | 22.2 | 0.66", "0.6 | 0.988 | 23.7 | 0.69", "0.65 | 1.107 | 23.7 | 0.7", "0.8 | 1.46 | 22.9 | 0.72", "1.05 | 1.995 | 19.2 | 0.78", "1.4 | 2.541 | 12.5 | 0.9", "1.9 | 3.013 | 6.69 | 0.96", "2.6 | 3.325 | 2.65 | 0.97", "3.6 | 3.472 | 0.64 | 0.98", "apart | 3.518 | – | 0.98"]}, "starts_on_the_coarser_mesh_r2SCAN": [{"start": "the rigid cut", "work_J_per_m2": 3.76}, {"start": "a trial of moments", "work_J_per_m2": 3.4, "ended": "as the one given"}, {"start": "a shake of the best", "work_J_per_m2": 3.4}], "relaxed_slab_r2SCAN": {"work_function_eV": 4.35, "moment_muB_per_cell": 3.39, "outermost_atoms_of_either_face": [{"element": "Al", "depth_ang": 0.0, "moved_outwards_ang": 0.08, "moved_sideways_ang": 0.09, "neighbours_ang": "3 Al at 2.812, 2 Ti at 2.823, 2 Ti at 2.869, 2 Ti at 2.940", "bader_charge_e": -0.71, "moment_muB": -0.01}, {"element": "Ti", "depth_ang": 0.16, "moved_outwards_ang": -0.08, "moved_sideways_ang": 0.07, "neighbours_ang": "1 Ti at 2.697, 2 Al at 2.796, 2 Ti at 2.811, 2 Al at 2.823, 2 Al at 2.869", "bader_charge_e": 0.71, "moment_muB": 0.94}, {"element": "Al", "depth_ang": 2.38, "moved_outwards_ang": 0.01, "moved_sideways_ang": 0.01, "neighbours_ang": "2 Ti at 2.796, 3 Al at 2.812, 1 Al at 2.827, 4 Ti at 2.838, 2 Ti at 2.849", "bader_charge_e": -0.72, "moment_muB": -0.01}, {"element": "Ti", "depth_ang": 2.39, "moved_outwards_ang": 0.0, "moved_sideways_ang": 0.02, "neighbours_ang": "1 Ti at 2.697, 2 Ti at 2.811, 1 Ti at 2.828, 4 Al at 2.837, 2 Al at 2.849, 2 Al at 2.940", "bader_charge_e": 0.74, "moment_muB": 0.31}], "structure": {"cell_ang": [[2.811, 0.0, 0.0], [0.0, 4.94, 0.0], [0.0, 0.0, 26.4]], "atoms_ang": ["Ti 0.000 -3.267 6.328", "Al -1.405 -0.823 6.170", "Ti 0.000 -4.782 8.558", "Al -1.405 -2.320 8.552", "Ti 0.000 -6.410 10.871", "Al -1.405 -3.934 10.874", "Ti 0.000 -7.998 13.184", "Al -1.405 -5.528 13.184", "Ti 0.000 -9.586 15.498", "Al -1.405 -7.122 15.495", "Ti 0.000 -11.213 17.810", "Al -1.405 -8.735 17.816", "Ti 0.000 -12.729 20.041", "Al -1.405 -10.233 20.199"]}}, "notes_on_the_results": {"doubts": ["From either of two starts, a single point for PBEsol's value kept under half the moments of the state that it repeats, so it may be another magnetic state's.", "From either of two starts, a single point for RPBE's value kept under half the moments of the state that it repeats, so it may be another magnetic state's.", "r²SCAN gave the host's atoms at the faces moments of up to 0.98 μB, though the crystal isn't a magnet. It tends to overstate metals' magnetism."]}, "run_times": ["r²SCAN relaxation of the crystal, in VASP (2 atoms): 382 s on 16 vCPUs (AMD EPYC).", "a search of cuts and their faces on the learned potential PET-MAD (14 atoms): 115 s on 16 vCPUs (AMD EPYC).", "r²SCAN relaxation of a slab, in VASP, 2 runs (14 atoms): 464 to 1,146 s each on 16 vCPUs (AMD EPYC).", "r²SCAN relaxation of a slab, from a shake, in VASP (14 atoms): 1,143 s on 16 vCPUs (AMD EPYC).", "r²SCAN single point of the closed cell, in VASP (14 atoms): 604 s on 16 vCPUs (AMD EPYC).", "r²SCAN single point of a slab, in VASP, 2 runs (14 atoms): 1,721 to 2,841 s each on 16 vCPUs (AMD EPYC).", "r²SCAN single point of a partly opened cut, in VASP, 11 runs (14 atoms): 801 to 3,001 s each on 16 vCPUs (AMD EPYC, Intel Xeon).", "PBEsol relaxation of the crystal, in VASP (2 atoms): 45 s on 16 vCPUs (AMD EPYC).", "PBEsol single point of the closed cell, in VASP (14 atoms): 377 s on 16 vCPUs (AMD EPYC).", "PBEsol single point of a slab, in VASP, 4 runs (14 atoms): 374 to 1,104 s each on 16 vCPUs (AMD EPYC, Intel Xeon).", "PBEsol single point of a partly opened cut, in VASP, 2 runs (14 atoms): 814 to 852 s each on 16 vCPUs (AMD EPYC, Intel Xeon).", "RPBE relaxation of the crystal, in VASP (2 atoms): 51 s on 16 vCPUs (AMD EPYC).", "RPBE single point of the closed cell, in VASP (14 atoms): 213 s on 16 vCPUs (Intel Xeon).", "RPBE single point of a slab, in VASP, 3 runs (14 atoms): 517 to 997 s each on 16 vCPUs (AMD EPYC).", "RPBE single point of a partly opened cut, in VASP, 2 runs (14 atoms): 1,459 to 1,734 s each on 16 vCPUs (AMD EPYC).", "r²SCAN+rVV10 single point of the closed cell, in VASP (14 atoms): 557 s on 16 vCPUs (AMD EPYC).", "r²SCAN+rVV10 single point of a slab, in VASP, 2 runs (14 atoms): 1,322 to 1,505 s each on 16 vCPUs (AMD EPYC, Intel Xeon).", "r²SCAN+rVV10 single point of a partly opened cut, in VASP (14 atoms): 2,624 s on 16 vCPUs (Intel Xeon).", "a search of faces in a wider cell on the learned potential PET-MAD, 4 runs (28 to 56 atoms): 327 to 1,036 s each on 16 vCPUs (AMD EPYC).", "r²SCAN phonons and stiffness of the unstrained crystal, in VASP (32 atoms): 2,165 s on 32 vCPUs (AMD EPYC)."]}